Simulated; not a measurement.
{"formula": "Na2TiOS2", "space_group": "P2_1/c", "property": "dielectric response", "method": {"name": "r²SCAN perturbation theory, at 0 K", "program": "dft", "known_error": "In our tests against measurements, in r²SCAN, electronic permittivities under 5, in transition metals' compounds, were typically 10% off (4 crystals), and static ones under 20 were 4% off (85, mostly measured at room temperature)."}, "notes": ["The indices and the reflectance, at normal incidence, hold well below the gap and above the vibrations, and the polarisability is by Clausius and Mossotti's relation. A single permittivity is a mean over directions, and the single index and the reflectance follow from the mean electronic permittivity. The principal indices are listed lowest first, and the birefringence is their spread.", "Tensors have x along a and y in the plane of a and b, and a Born tensor is that of the atom at its site's listed position, with a row for each direction of the field. An element's sites are numbered in the structure's order.", "The listed frequencies are harmonic, at Γ and transverse, with each degenerate set given once. Stability away from Γ wasn't calculated.", "The remaining notes are on the crystal's structure and ground state.", "The gap in r²SCAN is typically 20 to 30% too narrow, by our tests."], "values": {"static_permittivity": 7.84, "electronic_permittivity": 3.89, "ionic_permittivity": 3.95, "refractive_index": 1.97, "principal_refractive_indices": [1.904, 1.976, 2.034], "birefringence": 0.13, "reflectance_below_the_gap": 0.107, "electronic_polarisability_Å3_per_formula_unit": 14.4, "static_permittivity_tensor": [[7.94, 0, 0.55], [0, 8.21, 0], [0.55, 0, 7.37]], "electronic_permittivity_tensor": [[4.03, 0, 0.21], [0, 3.91, 0], [0.21, 0, 3.74]], "born_charges_e": [{"site": "Na1", "mean": 1.14, "tensor": [[1.12, 0.15, 0], [-0.07, 1.15, -0.03], [0.06, 0.09, 1.16]]}, {"site": "Na2", "mean": 1.12, "tensor": [[1.11, -0.23, 0], [-0.12, 1.15, -0.06], [-0.03, -0.16, 1.09]]}, {"site": "Ti", "mean": 3.42, "tensor": [[3.07, -0.73, -0.41], [0.22, 3.48, -0.51], [-0.31, 0.46, 3.71]]}, {"site": "O", "mean": -2.35, "tensor": [[-1.29, 0.56, 1.25], [0.69, -2.51, -1.99], [1.1, -1.73, -3.25]]}, {"site": "S1", "mean": -1.61, "tensor": [[-2.39, -0.42, -0.32], [-0.29, -1.17, -0.11], [-0.46, -0.18, -1.26]]}, {"site": "S2", "mean": -1.73, "tensor": [[-1.62, -0.73, -0.52], [-0.66, -2.1, -0.6], [-0.37, -0.41, -1.46]]}], "infrared_active_frequencies_cm-1": [62, 83, 90, 105, 111, 119, 122, 123, 140, 142, 147, 152, 170, 176, 177, 194, 195, 199, 205, 207, 210, 242, 257, 269, 282, 409, 423, 459, 472, 512, 558, 617, 757], "permittivity_that_each_adds": [0.01, 0.0, 0.13, 0.02, 0.09, 0.15, 0.41, 0.19, 0.03, 0.06, 0.0, 0.13, 0.05, 0.36, 0.3, 0.42, 0.14, 0.06, 0.0, 0.09, 0.02, 0.09, 0.0, 0.01, 0.0, 0.01, 0.16, 0.05, 0.29, 0.02, 0.01, 0.49, 0.17], "other_optical_frequencies_cm-1": [54, 61, 84, 85, 90, 98, 104, 116, 118, 126, 133, 135, 140, 147, 160, 162, 179, 181, 187, 198, 202, 205, 208, 210, 247, 255, 269, 283, 409, 442, 462, 466, 510, 561, 617, 811], "highest_polar_longitudinal_frequency_cm-1": 811}, "structure": {"cell": {"a": 6.862, "b": 13.588, "c": 5.739, "beta": 113.26}, "sites": [["Na", "4e", 0.1041, 0.1384, 0.0448], ["Na", "4e", 0.2866, 0.5573, 0.1483], ["Ti", "4e", 0.4776, 0.1835, 0.6592], ["O", "4e", 0.4819, 0.7074, 0.1366], ["S", "4e", 0.1372, 0.1434, 0.5574], ["S", "4e", 0.3088, 0.5583, 0.6486]], "relaxed_in": "r²SCAN", "starting_structure": "a calculated one from the Materials Project"}, "ground_state": {"method": "r²SCAN", "program": "dft", "energy_above_hull_meV_per_atom": 0, "magnetic_order": "none"}, "notes_on_the_results": {"notes": ["Of the 3.95 that the ions add to the mean permittivity, 0.49 comes from the vibration at 617 cm⁻¹ (kinetic energy 79% O and 21% Ti), 0.42 from that at 194 cm⁻¹ (58% Na and 34% S) and 0.41 from that at 122 cm⁻¹ (80% Na and 15% S). The lowest vibration that adds 0.1 or more is at 90 cm⁻¹ (44% S, 24% O, 22% Na and 11% Ti), and adds 0.13. The polar vibrations' mean frequency, weighted by what each adds and taken over inverse squares, is 172 cm⁻¹.", "The lowest optical vibration's kinetic energy is 40% Ti, 26% S, 22% O and 12% Na, and the highest one's 87% O and 12% Ti.", "The structure's symmetry forbids piezoelectricity."]}, "run_times": {"this_property": ["r²SCAN DFPT Γ-point phonons, permittivity and Born charges with their ground state (24 atoms, 40 k-points, further k-points of its own for the field's response): 2.3 min on 16 vCPUs (Intel Xeon)."]}}